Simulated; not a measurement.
{"formula": "La12ScSn3", "space_group": "P4/mmm", "property": "Mössbauer parameters", "of": {"nucleus": "119Sn"}, "method": {"name": "r²SCAN", "program": "dft", "known_error": "These runs use the DFT code's usual PAW data, as the ground state did."}, "notes": ["The parameters are for atoms at rest. Velocities are for the γ ray of 23.87 keV. The splitting has the sign of eQVzz, for the excited level's tabulated quadrupole moment Q of −132 mb (Stone, IAEA, INDC(NDS)-0833, 2021). A site's number counts its element's sites in the structure's order.", "The hyperfine field rests on the calculated magnetic order, leaves out its orbital and dipolar parts, and isn't given as a value. At Sb in Pd₂MnSb it was 15% too large (Phys. Rev. C 13, OSTI 7362589).", "The isomer shift is against CaSnO₃ or SnO₂, from the density at the nucleus by a straight line that is fitted to the measured shifts of 27 sites. How well it ranks similar crystals hasn't been tested.", "Spin–orbit coupling is left out, which can move the gradients at and beside Sn. In our tests it moved some heavy elements' by next to nothing, and Bi's in Bi₂Se₃ by over half.", "The gradients are those of the magnetic state, whose order, uneven filling of the orbitals or slight distortion can give a site a gradient or an asymmetry that the structure's symmetry forbids.", "The remaining notes are on the crystal's structure and ground state.", "r²SCAN can give a metal moments that are too large, or that the real one lacks, and can choose the wrong order."], "values": {"sites": {"Sn1": {"isomer_shift_mm_per_s": 1.78, "quadrupole_splitting_mm_per_s": -0.06, "Vzz_1e21_V_per_m2": 0.73, "asymmetry": 0, "Vzz_axis": "along c", "contact_hyperfine_field_T": null}, "Sn2": {"isomer_shift_mm_per_s": 1.8, "quadrupole_splitting_mm_per_s": -0.22, "Vzz_1e21_V_per_m2": 2.7, "asymmetry": 0, "Vzz_axis": "along c", "contact_hyperfine_field_T": null}}, "mean_isomer_shift_mm_per_s": 1.79}, "structure": {"cell": {"a": 5.06, "c": 20.426}, "sites": [["La", "1a", 0, 0, 0], ["La", "1b", 0, 0, 0.5], ["La", "2g", 0, 0, 0.2522], ["La", "4i", 0, 0.5, 0.1282], ["La", "4i", 0, 0.5, 0.3767], ["Sc", "1c", 0.5, 0.5, 0], ["Sn", "1d", 0.5, 0.5, 0.5], ["Sn", "2h", 0.5, 0.5, 0.2535]], "relaxed_in": "r²SCAN", "starting_structure": "a calculated one from the Alexandria database"}, "ground_state": {"method": "r²SCAN", "program": "dft", "energy_above_hull_meV_per_atom": null, "magnetic_order": "antiferromagnetic"}, "notes_on_the_results": {"notes": ["At Sn1, a coarser mesh of k-points changes the quadrupole splitting by 0.01 mm/s.", "At Sn1 the calculation gives a contact hyperfine field of size 5.7 T.", "At Sn2 the calculation gives a contact hyperfine field of size 7.8 T.", "The remaining notes are on the crystal's structure and ground state.", "We don't give the energy above the hull, which is in doubt."]}, "run_times": {"this_property": ["r²SCAN single point with electric field gradients (32 atoms, 98 k-points, spin-polarised): 11 min on 16 vCPUs (Intel Xeon).", "r²SCAN single point with electric field gradients on a coarser k-mesh as a check (32 atoms, 64 k-points, spin-polarised): 4.3 min on 16 vCPUs (Intel Xeon).", "Together these used 4.2 vCPU-hours."]}}